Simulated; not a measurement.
{"formula": "La2FeRuSi2", "space_group": "P-4m2", "property": "plasma frequency and Fermi velocity", "method": {"name": "r²SCAN", "program": "The DFT code and BoltzTraP2 26.3.1", "known_error": "In our tests on 28 metals, its plasma frequencies missed the measured ones by 13% in the median and were mostly too high, most of all in the magnets Fe and FeSn, at 1.7 and 2.6 times the measured."}, "notes": ["BoltzTraP2 interpolated the bands from 1391 irreducible k-points. The sums over the Fermi surface are at 300 K, without spin–orbit coupling. The plasma frequency is Drude's, unscreened. All electrons are taken to have one mean free path λ, which isn't calculated. Correlations that make electrons heavier are left out.", "These are the figures of the magnetic order that is given, and can change much with that order.", "The remaining notes are on the crystal's structure and ground state.", "r²SCAN puts the magnetic metals Cr, Fe and Co too low in energy beside many of their compounds, so one that has been made can seem unstable, most of all where that element is among its competing phases.", "r²SCAN can give a metal moments that are too large, or that the real one lacks, and can choose the wrong order."], "values": {"plasma_frequency_eV": 2.12, "rms_fermi_velocity_1e5_m_per_s": 2.36, "resistivity_times_mean_free_path_1e-16_ohm_m2": 28.1, "lowest_plasma_frequency_eV": 1.91, "highest_plasma_frequency_eV": 2.48, "resistivity_times_mean_free_path_along_best_axis_1e-16_ohm_m2": 22.5, "resistivity_times_mean_free_path_along_worst_axis_1e-16_ohm_m2": 32.1}, "structure": {"cell": {"a": 4.19, "c": 7.124}, "sites": [["La", "2g", 0, 0.5, 0.3116], ["Fe", "1a", 0, 0, 0], ["Ru", "1b", 0.5, 0.5, 0], ["Si", "2g", 0, 0.5, 0.8377]], "relaxed_in": "r²SCAN", "starting_structure": "a calculated one from the Open Quantum Materials Database"}, "ground_state": {"method": "r²SCAN", "program": "dft", "energy_above_hull_meV_per_atom": 75, "magnetic_order": "antiferromagnetic"}, "notes_on_the_results": {"notes": ["The plasma frequency is 1.91 eV in the ab plane and 2.48 along c, with a root mean square of 2.12. On their own k-mesh, these sums have 0.64 states per eV and atom at the Fermi level.", "The resistivity times λ is 32.1 × 10⁻¹⁶ Ω m² in the ab plane and 22.5 along c, with a harmonic mean of 28.1."]}, "run_times": {"this_property": ["r²SCAN single point with band energies, 10 runs (12 atoms, 392 k-points, spin-polarised): from 33 s (bands at 38 k-points) to 2.0 min (bands at 696 k-points) on 16 vCPUs (AMD EPYC), summing to 14 min.", "BoltzTraP2, band interpolation and Boltzmann transport, 5 runs (12 atoms, 14 bands): from 4 s (38 irreducible k-points) to 22 s (1,391 irreducible k-points) on 4 vCPUs (AMD EPYC), summing to 39 s.", "Together these used 3.9 vCPU-hours."]}}